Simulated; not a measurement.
{"formula": "GaAlAs2", "space_group": "I-42d", "property": "point defect", "of": {"defect": "C on As's site"}, "method": {"name": "HSE06 supercell at one k-point, with the atoms held where r²SCAN left them after a search in PBEsol, and corrected for its size", "program": "VASP 6.6.1, with our DFT code for the band gap and the permittivities, and pydefect 0.10.1 for the correction"}, "notes": ["Charges from +1 to −1 were calculated, in a supercell of 48 atoms whose images lie 10.6 Å apart. There, at one mean-value k-point, away from Γ, VASP relaxed ten defect structures with PBEsol, and then, with r²SCAN, the best at each charge that the defect held. A relaxation stops, often at its first step in the second functional, once it is predicted to gain under 4 meV more in the first or 8 meV in the second, and that gain is counted. One that runs out of steps may have up to 50 meV left. The size correction (after Kumagai and Oba) uses a static permittivity of 11.7.", "Only the nearest neighbours are listed, so longer bonds may be left out.", "A shallow level's depth isn't the hybrid's own, since the model takes its mass and permittivity from the study in r²SCAN.", "The remaining notes are on the crystal's structure and ground state.", "The gap in r²SCAN is typically 20 to 30% too narrow, by our tests."], "caution": "Some of these results are doubtful; see the notes after them.", "structure": {"cell": {"a": 5.672, "c": 11.349}, "sites": [["Ga", "4a", 0, 0, 0], ["Al", "4b", 0, 0, 0.5], ["As", "8d", 0.2501, 0.25, 0.125]], "relaxed_in": "r²SCAN", "starting_structure": "a calculated one from the Alexandria database"}, "values": {"host_band_gap_eV": 2.08, "stable_charges": [0, -1], "transition_levels": [{"charges": "0/-1", "above_valence_band_eV": 0.05, "below_conduction_band_eV": 2.03, "kind": "shallow acceptor"}]}, "ground_state": {"method": "r²SCAN", "program": "our DFT code", "energy_above_hull_meV_per_atom": 4, "magnetic_order": "none"}, "notes_on_the_results": {"notes": ["VASP then ran HSE06 on two of the defect's structures and on the perfect cell, with the atoms held. Those are the states that were stable in r²SCAN or might become so, and the hybrid hasn't tested any other charge. The valence-band top is the perfect cell's highest level, moved by r²SCAN's step from its k-point to the true top, and the gap of 2.1 eV is HSE06's by our DFT code.", "As the Fermi level rises through the gap, the defect's charge goes from 0 to −1. (0/−1) is shallow: no deeper state of its hole was found, and a hydrogen-like model with a calculated band mass of 0.52 free-electron masses binds it by roughly 0.052 eV. No positive state was found to be stable in the gap.", "Counting from the valence-band top, the study from r²SCAN's energies, in the same gap, has (0/−1) shallow, about 0.052 eV from the valence-band top by a hydrogen-like model.", "At a charge of −1, it has 2 Al at 2.02 Å and 2 Ga at 2.06 Å, where As had 2 Ga at 2.46 Å and 2 Al at 2.46 Å.", "In HSE06 some of the charge is in a band at a charge of 0, so that state is left out.", "These further numbers aren't settled. A state at a charge of 0 isn't counted, since some of the charge is in a band. If it is counted, then by HSE06's own states, at 0 and −1, (0/−1) lies 0.09 eV inside the valence band. The energy of so spread a hole depends on the cell. At its one k-point, the perfect crystal's highest filled level lies 0.45 eV below the valence-band top, and the hole gains up to 0.12 eV by exchange with itself.", "Another form of this crystal is 1 meV per atom lower, so this one may be unstable to a distortion that this supercell can't hold."], "on_the_method": {"known_error": "Only two deep acceptors' levels were checked, which were 0.06 and 0.13 eV deeper than measured."}}, "run_times": {"this_property": ["Our DFT code, r²SCAN single point (8 atoms, 75 k-points): 6 s on 4 vCPUs (AMD EPYC).", "Our DFT code, HSE06 single point with band energies (8 atoms, 75 k-points, bands at 3 k-points): 44 s on 16 vCPUs (AMD EPYC).", "Our DFT code, r²SCAN single point with band energies (8 atoms, 5×5×5 k-mesh, bands at 4 k-points): 7 s on 4 vCPUs (AMD EPYC).", "Our DFT code, r²SCAN DFPT Γ-point phonons, permittivity and Born charges with their ground state (8 atoms, 75 k-points, 7×7×7 k-mesh for the density and further k-points of its own for the field's response): 45 s on 16 vCPUs (AMD EPYC).", "pydefect, finite-size charge corrections, 10 runs: 2 to 3 s each on 4 vCPUs (AMD EPYC), summing to 22 s.", "Its runs, timed or not, include those on the perfect crystal, and the semilocal search for the defect's structures."]}}